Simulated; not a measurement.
{"material": "amorphous SiO₂/largely crystalline HfO₂ with an oxide layer of 50% Ce and 50% Mg", "family": "dipole layers between amorphous silica and largely crystalline hafnia", "design": {"dopant": "Ce", "codopant": "Mg", "share": 50}, "added_cations_1e14_per_cm2": {"Ce": 3.63, "Mg": 3.63}, "method": "Learned potentials made this structure. NEP89 quenched the two films, and PET-MAD relaxed them, and then, with every mass set to 25 u, melted the middle of the stack at 5000 K, held it at 3200 K for 4.5 ps, cooled it to 1400 K in 9 ps and then to 100 K, and relaxed it. r²SCAN at 500 eV (PAW, Γ point, dipole correction) then relaxed it for up to 12 steps, towards 0.12 eV/Å. Atoms tagged 0 stayed where the potentials put them, and those tagged 2 moved as one body. The undoped stacks' and crystalline oxides' values were calculated beforehand in the DFT code, with the same PAW files. A threshold shift is the vacuum step of a blank, which is the same stack with a layer of HfO₂, less this stack's.", "check_against_measurements": "This method missed its check: for six elements, differences between mean shifts were 0.32 V off, where 0.25 was allowed and predicting no change gives 0.44. That supports a large change's direction, and not its size. The other quantities are unchecked. No measured shift was compared for Ce.", "limits": "There is no silicon channel, gate metal or fixed charge, and the layer was put at the interface by hand. The potentials have no explicit long-range electrostatics. PET-MAD's energies favour large dipoles more than r²SCAN's do, so it probably exaggerates differences between layers. The slab's free faces can set its gap. The melt's height is fixed by an assumed volume for each oxide, which the added thickness mostly repeats.", "note": "This is one small glass. Its step scatters from glass to glass by 0.6 to 1.2 V, depending on the layer, so only the mean of many is a prediction. A state's shares are as the DFT code divides it among the atoms, and another division would give other shares.", "zero_of_the_shifts": "The blank only adds HfO₂ to HfO₂, which should shift nothing, yet its vacuum step lies 0.26 ± 0.05 V from that of the stack with no layer, for an unknown cause. So the zero of these shifts is unsure by about that much, and those from the blank were mostly more negative than the measured ones.", "threshold_shift_of_all_cells_V": {"mean": -0.422, "standard_error": 0.064, "cells": 125, "mean_from_the_stack_with_no_layer": -0.147}, "r2SCAN": {"vacuum_step_hafnia_less_silica_eV": -0.656, "slab_gap_eV": 1.271, "highest_filled_state_shares": {"O": 0.92, "Si": 0.0, "Hf": 0.04, "Ce": 0.04, "Mg": 0.0}, "lowest_empty_state_shares": {"O": 0.05, "Si": 0.0, "Hf": 0.0, "Ce": 0.94, "Mg": 0.0}, "threshold_shift_V": -0.62, "largest_force_left_eV_per_angstrom": 0.069, "dopants": {"Ce": {"effective_coordination_number": 4.64, "oxygen_bond_angstrom": 2.231, "share_of_its_oxygens_on_Si": 0.06, "share_of_its_oxygens_on_Hf": 0.88}, "Mg": {"effective_coordination_number": 4.34, "oxygen_bond_angstrom": 2.025, "share_of_its_oxygens_on_Si": 0.6, "share_of_its_oxygens_on_Hf": 0.67}}, "Si_O_Si_bridges": 40, "oxygens_on_one_Si": 15, "O_O_bonds": 0}, "structure_from_the_learned_potentials": {"cell_angstrom": [10.5, 10.5, 29.0], "elements": "O O O O O O Si O Si Si Si O O O O O Si Si Si O O O O O O Si Si Si O O O Si O O O O Si O O O O Si O O O O Si Si O O Si Si O O Si O O O O O Si Si Si Si O O O Si O O O Si O O Hf O O Hf Hf Hf O O O Hf O O O O Hf O O O Hf O O Hf O O O O Hf O Hf O O Hf O O O O O O Hf Hf Hf O Hf Hf O O O Hf Hf O Hf O O O Hf O Hf O O O O O O O O Hf Hf O O Hf O Ce O O O Ce O O Ce O Ce O Mg Mg O Mg O O O Mg", "tags": "01000110010010111010110110011101111010000110111101110000110000011010101022221112112112212212212122211122122221112211111112221112121121212122221111111111111111111111", "positions_angstrom": [[2.609, 7.785, 8.498], [6.054, 7.322, 12.101], [5.663, 5.964, 8.715], [4.306, 8.141, 6.55], [8.296, 1.01, 6.387], [8.452, 8.422, 11.969], [9.51, 4.74, 11.782], [8.242, 5.737, 7.71], [5.286, 4.387, 8.649], [8.868, 2.358, 16.162], [10.488, 8.053, 6.664], [6.395, 3.799, 7.64], [3.32, 8.251, 13.044], [2.153, 3.563, 5.93], [5.289, 3.667, 10.149], [1.468, 10.027, 9.167], [1.876, 5.136, 11.779], [8.825, 5.439, 6.224], [1.339, 8.407, 9.245], [3.838, 4.085, 7.987], [5.021, 0.734, 10.704], [3.132, 6.091, 11.715], [0.274, 1.742, 6.22], [6.486, 2.601, 12.471], [4.895, 0.303, 13.443], [6.728, 1.001, 6.717], [0.624, 3.317, 6.464], [2.476, 2.653, 13.386], [7.736, 6.983, 9.96], [9.937, 10.303, 10.834], [6.477, 1.127, 8.345], [5.938, 0.115, 9.514], [0.337, 5.636, 12.059], [7.26, 10.084, 10.337], [2.218, 4.222, 13.108], [6.797, 8.0, 7.734], [0.587, 3.544, 9.625], [1.538, 8.068, 6.146], [9.853, 0.628, 8.414], [2.889, 5.972, 6.475], [6.051, 10.086, 6.293], [2.092, 8.888, 12.168], [0.792, 1.992, 10.052], [4.785, 4.361, 5.57], [3.811, 2.33, 12.201], [1.804, 4.312, 10.371], [4.135, 0.606, 12.062], [0.297, 0.513, 9.676], [9.567, 6.902, 5.926], [9.698, 4.144, 10.265], [8.473, 9.98, 11.477], [7.54, 7.158, 11.549], [9.976, 4.324, 5.894], [4.895, 9.647, 8.614], [7.15, 6.618, 8.527], [6.222, 2.207, 5.733], [2.761, 9.986, 15.439], [1.466, 8.131, 10.844], [7.487, 4.775, 5.461], [0.604, 3.731, 8.018], [3.409, 4.463, 6.453], [5.507, 8.925, 7.296], [6.265, 3.812, 6.019], [5.24, 3.314, 11.741], [6.058, 5.837, 14.609], [0.049, 7.833, 8.316], [1.205, 5.703, 17.557], [2.859, 7.511, 6.914], [8.141, 5.671, 12.074], [9.984, 9.557, 6.315], [8.413, 0.487, 12.732], [9.77, 0.587, 6.807], [8.794, 3.614, 21.525], [1.801, 8.865, 21.532], [7.044, 10.278, 22.01], [3.544, 1.219, 23.539], [10.2, 1.887, 15.344], [4.775, 10.187, 15.725], [4.428, 8.842, 18.673], [5.296, 2.366, 23.113], [0.107, 7.639, 19.549], [7.32, 2.336, 19.299], [3.55, 8.91, 23.49], [0.701, 9.166, 18.345], [1.902, 3.024, 17.433], [1.797, 6.143, 21.722], [7.047, 6.469, 23.535], [0.122, 4.879, 19.934], [7.046, 5.028, 22.009], [1.797, 3.615, 21.528], [8.911, 5.989, 18.384], [5.299, 3.612, 21.526], [3.545, 10.278, 22.014], [7.07, 5.064, 19.949], [8.796, 8.863, 21.529], [4.507, 6.539, 13.121], [0.047, 6.469, 23.537], [5.294, 0.891, 21.725], [7.046, 1.22, 23.535], [8.674, 5.324, 14.779], [7.307, 4.312, 13.804], [0.498, 8.444, 16.436], [8.795, 2.366, 23.11], [3.547, 3.661, 23.484], [1.537, 0.454, 17.792], [1.798, 7.614, 23.115], [1.796, 0.893, 21.724], [0.045, 1.221, 23.537], [3.548, 6.467, 23.535], [0.069, 10.488, 19.9], [5.086, 0.238, 17.679], [3.43, 5.401, 19.898], [0.046, 10.28, 22.013], [3.546, 5.028, 22.009], [8.755, 4.039, 19.14], [2.78, 10.315, 11.709], [5.2, 4.802, 18.984], [1.924, 8.153, 14.928], [6.682, 10.264, 15.252], [1.286, 1.711, 13.02], [7.681, 7.615, 16.582], [5.297, 7.615, 23.111], [1.796, 2.366, 23.113], [0.045, 8.911, 23.488], [5.928, 6.568, 16.482], [0.997, 6.219, 15.039], [4.493, 2.925, 18.925], [8.796, 0.89, 21.722], [1.579, 6.246, 19.405], [5.294, 8.863, 21.526], [5.484, 1.312, 19.414], [9.01, 9.35, 18.237], [5.297, 6.14, 21.72], [4.781, 8.421, 16.626], [7.044, 8.912, 23.485], [4.124, 5.537, 17.31], [7.046, 3.662, 23.487], [3.867, 10.486, 19.874], [0.043, 3.662, 23.484], [0.046, 5.03, 22.01], [8.797, 7.615, 23.114], [8.797, 6.142, 21.723], [2.57, 8.121, 18.671], [8.744, 0.756, 19.167], [2.955, 2.566, 14.926], [9.705, 6.212, 16.274], [7.003, 10.306, 19.863], [3.509, 6.646, 14.945], [9.078, 3.678, 17.103], [1.655, 2.078, 19.22], [8.474, 1.06, 17.113], [9.994, 2.381, 19.268], [2.549, 4.847, 16.072], [0.968, 8.892, 13.338], [8.136, 7.59, 19.394], [5.82, 7.421, 18.861], [9.902, 1.764, 13.353], [1.624, 1.357, 15.98], [5.217, 4.638, 12.645], [6.827, 1.03, 13.732], [7.666, 2.639, 14.994], [6.511, 4.974, 17.448], [9.136, 3.549, 12.794], [8.037, 9.611, 16.48]]}, "structure_after_r2SCAN": {"cell_angstrom": [10.5, 10.5, 29.0], "elements": "O O O O O O Si O Si Si Si O O O O O Si Si Si O O O O O O Si Si Si O O O Si O O O O Si O O O O Si O O O O Si Si O O Si Si O O Si O O O O O Si Si Si Si O O O Si O O O Si O O Hf O O Hf Hf Hf O O O Hf O O O O Hf O O O Hf O O Hf O O O O Hf O Hf O O Hf O O O O O O Hf Hf Hf O Hf Hf O O O Hf Hf O Hf O O O Hf O Hf O O O O O O O O Hf Hf O O Hf O Ce O O O Ce O O Ce O Ce O Mg Mg O Mg O O O Mg", "tags": "01000110010010111010110110011101111010000110111101110000110000011010101022221112112112212212212122211122122221112211111112221112121121212122221111111111111111111111", "positions_angstrom": [[2.609, 7.785, 8.498], [5.966, 7.368, 11.909], [5.663, 5.964, 8.715], [4.306, 8.141, 6.55], [8.296, 1.01, 6.387], [8.4, 8.42, 11.997], [9.395, 4.747, 11.688], [8.242, 5.737, 7.71], [5.286, 4.387, 8.649], [8.722, 2.381, 15.969], [10.488, 8.053, 6.664], [6.395, 3.799, 7.64], [3.28, 8.348, 12.926], [2.153, 3.563, 5.93], [5.268, 3.657, 10.105], [1.464, 10.04, 9.124], [1.75, 5.172, 11.735], [8.825, 5.439, 6.224], [1.329, 8.421, 9.209], [3.838, 4.085, 7.987], [4.981, 0.769, 10.636], [2.988, 6.14, 11.663], [0.274, 1.742, 6.22], [6.375, 2.634, 12.391], [4.744, 0.383, 13.323], [6.728, 1.001, 6.717], [0.624, 3.317, 6.464], [2.393, 2.668, 13.262], [7.795, 7.032, 9.914], [9.913, 10.257, 10.806], [6.477, 1.127, 8.345], [5.926, 0.115, 9.495], [0.206, 5.66, 11.974], [7.225, 10.052, 10.318], [2.082, 4.242, 13.059], [6.797, 8.0, 7.734], [0.525, 3.53, 9.612], [1.538, 8.068, 6.146], [9.853, 0.628, 8.414], [2.889, 5.972, 6.475], [6.051, 10.086, 6.293], [2.023, 8.946, 12.072], [0.732, 1.988, 10.066], [4.785, 4.361, 5.57], [3.686, 2.372, 12.058], [1.728, 4.307, 10.359], [4.018, 0.657, 11.927], [0.286, 0.498, 9.675], [9.567, 6.902, 5.926], [9.612, 4.137, 10.183], [8.44, 9.96, 11.447], [7.486, 7.189, 11.485], [9.976, 4.324, 5.894], [4.895, 9.647, 8.614], [7.15, 6.618, 8.527], [6.222, 2.207, 5.733], [2.596, 10.052, 15.264], [1.402, 8.135, 10.794], [7.487, 4.775, 5.461], [0.604, 3.731, 8.018], [3.409, 4.463, 6.453], [5.507, 8.925, 7.296], [6.265, 3.812, 6.019], [5.127, 3.334, 11.678], [5.976, 5.951, 14.401], [0.049, 7.833, 8.316], [1.024, 5.709, 17.302], [2.859, 7.511, 6.914], [8.02, 5.671, 11.978], [9.984, 9.557, 6.315], [8.337, 0.517, 12.648], [9.77, 0.587, 6.807], [8.558, 3.639, 21.224], [1.565, 8.89, 21.231], [6.808, 10.304, 21.709], [3.308, 1.244, 23.238], [10.06, 1.923, 15.161], [4.616, 10.264, 15.492], [4.224, 8.906, 18.409], [5.06, 2.391, 22.812], [-0.11, 7.652, 19.252], [7.101, 2.366, 19.02], [3.313, 8.935, 23.189], [0.514, 9.213, 18.128], [1.688, 3.062, 17.141], [1.561, 6.168, 21.421], [6.811, 6.495, 23.234], [-0.088, 4.912, 19.637], [6.809, 5.054, 21.708], [1.56, 3.64, 21.227], [8.699, 6.016, 18.133], [5.063, 3.637, 21.225], [3.309, 10.303, 21.713], [6.846, 5.111, 19.658], [8.559, 8.888, 21.228], [4.43, 6.607, 12.975], [-0.189, 6.494, 23.236], [5.058, 0.916, 21.424], [6.81, 1.245, 23.234], [8.558, 5.33, 14.635], [7.181, 4.347, 13.688], [0.32, 8.484, 16.212], [8.559, 2.392, 22.809], [3.311, 3.686, 23.183], [1.348, 0.493, 17.553], [1.562, 7.639, 22.814], [1.56, 0.918, 21.423], [-0.191, 1.246, 23.236], [3.312, 6.493, 23.234], [-0.139, 10.524, 19.624], [4.893, 0.308, 17.427], [3.198, 5.384, 19.61], [-0.19, 10.305, 21.712], [3.31, 5.054, 21.708], [8.543, 4.068, 18.888], [2.669, 10.372, 11.561], [4.985, 4.806, 18.722], [1.835, 8.189, 14.796], [6.533, 10.245, 15.046], [1.209, 1.71, 12.927], [7.508, 7.647, 16.402], [5.061, 7.64, 22.81], [1.56, 2.391, 22.812], [-0.191, 8.936, 23.187], [5.719, 6.632, 16.275], [0.884, 6.281, 14.832], [4.264, 2.946, 18.615], [8.56, 0.915, 21.421], [1.378, 6.28, 19.143], [5.058, 8.888, 21.225], [5.268, 1.36, 19.155], [8.827, 9.364, 18.0], [5.061, 6.166, 21.419], [4.571, 8.483, 16.377], [6.807, 8.937, 23.184], [3.922, 5.605, 17.093], [6.81, 3.688, 23.186], [3.619, 10.539, 19.58], [-0.193, 3.687, 23.183], [-0.19, 5.055, 21.709], [8.56, 7.64, 22.812], [8.561, 6.167, 21.422], [2.376, 8.152, 18.405], [8.523, 0.783, 18.925], [2.929, 2.552, 14.773], [9.572, 6.34, 16.076], [6.767, 10.319, 19.564], [3.416, 6.668, 14.772], [8.912, 3.698, 16.896], [1.431, 2.131, 18.955], [8.312, 1.072, 16.884], [9.782, 2.403, 19.033], [2.387, 4.849, 15.837], [0.888, 8.943, 13.221], [7.907, 7.622, 19.11], [5.618, 7.473, 18.573], [9.811, 1.788, 13.194], [1.484, 1.365, 15.746], [5.045, 4.656, 12.564], [6.728, 1.066, 13.6], [7.505, 2.657, 14.842], [6.285, 4.988, 17.166], [9.023, 3.551, 12.685], [7.891, 9.621, 16.244]]}, "run_times": ["melt and quench of 2 cells with the learned potential PET-MAD, 64 runs (164 atoms): 2,116 to 5,305 s each on 4 vCPUs (AMD EPYC, Intel Xeon).", "r²SCAN relaxation, 128 runs (164 atoms): 418 to 20,547 s each on 16 vCPUs (AMD EPYC, Intel Xeon).", "HSE06 single point, 4 runs (164 atoms): 503 to 865 s each on 16 vCPUs (AMD EPYC, Intel Xeon)."]}